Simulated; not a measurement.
{"formula": "CaAgIn3", "space_group": "I4mm", "property": "optical response and colour of a metal", "method": {"name": "r²SCAN", "program": "dft", "known_error": "In our tests on 21 metals, its reflectance near 633 nm missed the measured one by 4 percentage points in the median, but by 19 to 28 in copper, TiN and AuAl₂, and in an earlier test by 38 in VN."}, "notes": ["The spectrum is that of independent particles, without local fields or spin–orbit coupling. The free electrons' damping isn't calculated, but taken as 0.1 eV. The transitions between bands are smeared by 0.1 eV, and their lifetimes, which would smooth peaks and dips, are left out.", "A reflectance is a flat surface's at normal incidence, and the colour is that of its mirror reflection in daylight. They and ε are means over polarisations. The film is free-standing and has that mean ε, and the sunlight is AM1.5G. The sphere is far smaller than the wavelength, and a value for a range is a mean over photon energy.", "r²SCAN puts the filled d bands of Ag too high, so any transitions from them begin too low, in a true metal by some tenths of an eV.", "The lowest plasmon is taken as the first energy at which ε₁ rises through zero with an ε₂ under 2, or under 5 if that zero is sharp. The strongest peak of energy loss can lie far higher. Over 8 eV ε₁ often grazes zero, so the plasmon can be many eV wide, and another zero could have counted. Its energy hasn't been tested against measurement."], "values": {"unscreened_plasma_energy_of_free_electrons_eV": 5.42, "least_unscreened_plasma_energy_over_polarisations_eV": 3.25, "polarisation_of_plasmon_and_onset": "across c", "lowest_plasmon_eV": 10.99, "interband_onset_eV": null, "reflectance_percent": {"450 nm": 67, "550 nm": 63, "633 nm": 63, "650 nm": 64}, "permittivity_at_633_nm": {"ε1": -5.0, "ε2": 26}, "interband_ε2": {"0.5 eV": 18, "0.75 eV": 22, "1 eV": 22, "1.25 eV": 29, "1.5 eV": 29, "2 eV": 25, "3 eV": 14, "5 eV": 2.5}, "plasmonic_quality_−ε1/ε2_at_633_nm": 0.19, "colour_CIELAB": {"L*": 83, "a*": 2, "b*": -3, "C*": 4}, "sunlight_absorbed_by_an_opaque_piece_percent": 36, "daylight_through_a_10_nm_film_percent": 17, "width_of_hyperbolic_range_eV": 0.0, "absorption_of_a_small_sphere_in_water_um2_per_um3": {"400 to 700 nm": 12, "700 to 1350 nm": 4.3}, "mean_interband_ε2_from_800_to_2500_nm": 24}, "structure": {"cell": {"a": 4.432, "c": 12.93}, "sites": [["Ca", "2a", 0, 0, 0], ["Ag", "2a", 0, 0, 0.4078], ["In", "2a", 0, 0, 0.6152], ["In", "4b", 0, 0.5, 0.2703]], "relaxed_in": "r²SCAN", "starting_structure": "a calculated one from the Alexandria database"}, "ground_state": {"method": "r²SCAN", "program": "dft", "energy_above_hull_meV_per_atom": 34, "magnetic_order": "none"}, "notes_on_the_results": {"notes": ["The free electrons' plasma energy is 5.42 eV (6.2 across c and 3.2 along c). The plasmon is given for light polarised across c, where the crystal conducts best. That polarisation's ε₁ first rises through zero at 1.50 eV, but with an ε₂ of 25 that is too damped to count as a plasmon. The lowest zero that is sharp, or has little loss, is the plasmon at 10.99 eV.", "Up to 8 eV, the mean ε₂ of the transitions between bands has a local peak of 34 at 1.7 eV. For light polarised across c, the ε₂ of the transitions between bands is already over 1 at 0.3 eV, the lowest energy that is looked at, so no onset is given. A clear window, in which it stays under 1 just above the plasmon, is looked for only where the plasmon lies under 5 eV.", "At 633 nm, by axis, ε is −9.9 + 23i across c and 4.7 + 32i along c. Depending on the polarisation, it reflects 65% across c and 59% along c, a contrast of 6 points.", "The absorption of a small sphere of it in water has no strong, clear peak between 0.5 and 5 eV, but rises to 188 μm² per μm³ by 5 eV. The sphere's plasmon needs ε₁ near −3.5 and a small ε₂.", "From 0.53 eV to 1.49 eV, ε₁ is negative for one polarisation and positive for another, and that is the widest of several such stretches. But to count as hyperbolic it has to be larger in size than ε₂ in both, and no such range is 0.05 eV wide. Within that stretch it comes nearest at 0.81 eV, where ε is −31 + 33i across c and 16 + 17i along c."]}, "run_times": {"this_property": ["r²SCAN single point with independent-particle optics (5 atoms, 512 k-points, 76 bands, k·p interpolation between the k-points): 58 s on 4 vCPUs (AMD EPYC)."]}}